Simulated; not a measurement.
{"formula": "ScCrRh4Al2", "space_group": "P4/mmm", "property": "magnetic moments under pressure", "method": {"name": "r²SCAN, from cells of slightly less and more volume with the shape and atoms relaxed, at 0 K", "program": "dft", "known_error": "In our tests of r²SCAN on three strongly magnetic metals, the net moment's fall with pressure was within 12% of the measured one in two of them, but three times too small in YFe₂, and in 29 crystals whose d ln m/d ln V was 1 or more, another meta-GGA found no magnetic order in half, and typically differed by a factor of two in the rest."}, "notes": ["The remaining notes are on the crystal's structure and ground state.", "r²SCAN can give a metal moments that are too large, or that the real one lacks, and can choose the wrong order."], "values": {"log_moment_slope_with_log_volume": 0.71, "hydrostatic_bulk_modulus_GPa": 191}, "structure": {"cell": {"a": 4.315, "c": 6.08}, "sites": [["Sc", "1a", 0, 0, 0], ["Cr", "1d", 0.5, 0.5, 0.5], ["Rh", "4i", 0, 0.5, 0.2588], ["Al", "1b", 0, 0, 0.5], ["Al", "1c", 0.5, 0.5, 0]], "relaxed_in": "r²SCAN", "starting_structure": "a calculated one from the Open Quantum Materials Database"}, "ground_state": {"method": "r²SCAN", "program": "dft", "energy_above_hull_meV_per_atom": 0, "magnetic_order": "antiferromagnetic"}, "notes_on_the_results": {"notes": ["With 2% less and more volume (steps of 0.02 in ln V), and the shape and atoms relaxed, in the same magnetic order, the pressure changes by +3.99 and −3.64 GPa, which is a bulk modulus of 191 GPa. Each 1% of volume changes a by 0.34% and c by 0.33%.", "The integral of the spin density's size, which is 0.46 μB per atom, changes by −1.41% when squeezed and by +1.42% when stretched, so d ln m/d ln V is 0.71."]}, "run_times": {"this_property": ["r²SCAN relaxation in a fixed cell, 8 runs (16 atoms, 384 k-points, spin-polarised): from 22 s (1 step) to 49 s (3 steps) on 16 vCPUs (AMD EPYC), summing to 4.8 min."]}}